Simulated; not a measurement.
{"formula": "RbH5P2O8", "space_group": "C2/c", "property": "infrared spectrum", "method": {"name": "r²SCAN, from the harmonic vibrations at Γ and the Born charges", "program": "dft", "known_error": "In our tests of r²SCAN on 200 measured infrared and Raman lines of 41 crystals, half of the frequencies were within 1.6% and nine in ten within 7%, soft ones worst, but no intensity was compared with a measurement."}, "notes": ["By symmetry, the optical modes are 22Ag + 23Bg, seen in Raman spectra alone; and 24Au + 24Bu, seen in infrared spectra alone.", "Only a few kinds of bond are examined in naming a mode's motion, so it may also stretch others.", "The lines are at their harmonic, transverse frequencies, and a negative one is imaginary. Stability away from Γ wasn't calculated. Intensities are areas, averaged over directions and for a mole of the formula as it's written. A relative one has the largest as 100, and is null where symmetry forbids the line. Brackets give the direction of the field that is absorbed. Only the main shares of the kinetic energy are given.", "The remaining notes are on the crystal's structure and ground state.", "The gap in r²SCAN is typically 20 to 30% too narrow, by our tests."], "caution": "Some of these results are doubtful; see the notes after them.", "values": {"infrared_active_lines": 48, "strongest_line_cm-1": null, "as_calculated_for_the_unstable_structure": {"strongest_line_cm-1": 2664, "its_intensity_km_per_mol": 6890, "total_intensity_km_per_mol": 26744, "highest_polar_longitudinal_frequency_cm-1": 3102, "lines": [{"frequency_cm-1": -418, "symmetry": "Bu (⊥ b)", "relative_intensity": 87, "raman_active": false, "kinetic_energy": "H 56%, O 25%, P 19%"}, {"frequency_cm-1": -403, "symmetry": "Bg", "relative_intensity": null, "raman_active": true, "kinetic_energy": "H 53%, O 26%, P 21%"}, {"frequency_cm-1": 34, "symmetry": "Au (∥ b)", "relative_intensity": 0, "raman_active": false, "kinetic_energy": "Rb 86%"}, {"frequency_cm-1": 36, "symmetry": "Bu (⊥ b)", "relative_intensity": 0, "raman_active": false, "kinetic_energy": "Rb 84%"}, {"frequency_cm-1": 50, "symmetry": "Ag", "relative_intensity": null, "raman_active": true, "kinetic_energy": "O 84%", "motion": "bends H₅P₂O₈ groups"}, {"frequency_cm-1": 58, "symmetry": "Bg", "relative_intensity": null, "raman_active": true, "kinetic_energy": "O 75%, P 23%", "motion": "shifts H₅P₂O₈ groups"}, {"frequency_cm-1": 69, "symmetry": "Au (∥ b)", "relative_intensity": 0, "raman_active": false, "kinetic_energy": "Rb 63%, O 32%"}, {"frequency_cm-1": 75, "symmetry": "Bu (⊥ b)", "relative_intensity": 0, "raman_active": false, "kinetic_energy": "Rb 57%, O 33%"}, {"frequency_cm-1": 78, "symmetry": "Bg", "relative_intensity": null, "raman_active": true, "kinetic_energy": "O 83%", "motion": "bends H₅P₂O₈ groups"}, {"frequency_cm-1": 79, "symmetry": "Au (∥ b)", "relative_intensity": 0, "raman_active": false, "kinetic_energy": "Rb 59%, O 32%"}, {"frequency_cm-1": 83, "symmetry": "Ag", "relative_intensity": null, "raman_active": true, "kinetic_energy": "O 74%, P 25%", "motion": "shifts H₅P₂O₈ groups"}, {"frequency_cm-1": 88, "symmetry": "Au (∥ b)", "relative_intensity": 0, "raman_active": false, "kinetic_energy": "O 59%, Rb 30%"}, {"frequency_cm-1": 89, "symmetry": "Bu (⊥ b)", "relative_intensity": 0, "raman_active": false, "kinetic_energy": "Rb 76%, O 18%"}, {"frequency_cm-1": 92, "symmetry": "Ag", "relative_intensity": null, "raman_active": true, "kinetic_energy": "O 68%, P 31%", "motion": "turns H₅P₂O₈ groups"}, {"frequency_cm-1": 94, "symmetry": "Bu (⊥ b)", "relative_intensity": 0, "raman_active": false, "kinetic_energy": "O 73%, Rb 18%"}, {"frequency_cm-1": 113, "symmetry": "Au (∥ b)", "relative_intensity": 0, "raman_active": false, "kinetic_energy": "O 57%, Rb 25%, P 17%"}, {"frequency_cm-1": 129, "symmetry": "Bg", "relative_intensity": null, "raman_active": true, "kinetic_energy": "O 79%, P 18%"}, {"frequency_cm-1": 130, "symmetry": "Ag", "relative_intensity": null, "raman_active": true, "kinetic_energy": "O 82%", "motion": "bends H₅P₂O₈ groups"}, {"frequency_cm-1": 134, "symmetry": "Au (∥ b)", "relative_intensity": 0, "raman_active": false, "kinetic_energy": "O 87%", "motion": "bends H₅P₂O₈ groups"}, {"frequency_cm-1": 150, "symmetry": "Bu (⊥ b)", "relative_intensity": 1, "raman_active": false, "kinetic_energy": "O 94%", "motion": "turns H₅P₂O₈ groups"}, {"frequency_cm-1": 154, "symmetry": "Ag", "relative_intensity": null, "raman_active": true, "kinetic_energy": "O 88%", "motion": "bends H₅P₂O₈ groups"}, {"frequency_cm-1": 178, "symmetry": "Bg", "relative_intensity": null, "raman_active": true, "kinetic_energy": "O 85%", "motion": "bends H₅P₂O₈ groups"}, {"frequency_cm-1": 194, "symmetry": "Bu (⊥ b)", "relative_intensity": 0, "raman_active": false, "kinetic_energy": "O 92%", "motion": "bends H₅P₂O₈ groups"}, {"frequency_cm-1": 226, "symmetry": "Bg", "relative_intensity": null, "raman_active": true, "kinetic_energy": "O 69%, P 28%", "motion": "turns H₅P₂O₈ groups"}, {"frequency_cm-1": 263, "symmetry": "Bu (⊥ b)", "relative_intensity": 0, "raman_active": false, "kinetic_energy": "O 65%, P 31%", "motion": "turns H₅P₂O₈ groups"}, {"frequency_cm-1": 274, "symmetry": "Au (∥ b)", "relative_intensity": 0, "raman_active": false, "kinetic_energy": "O 73%, P 22%", "motion": "bends H₅P₂O₈ groups"}, {"frequency_cm-1": 287, "symmetry": "Bg", "relative_intensity": null, "raman_active": true, "kinetic_energy": "O 80%"}, {"frequency_cm-1": 309, "symmetry": "Au (∥ b)", "relative_intensity": 0, "raman_active": false, "kinetic_energy": "O 96%", "motion": "bends H₅P₂O₈ groups"}, {"frequency_cm-1": 311, "symmetry": "Ag", "relative_intensity": null, "raman_active": true, "kinetic_energy": "O 96%", "motion": "bends H₅P₂O₈ groups"}, {"frequency_cm-1": 332, "symmetry": "Bg", "relative_intensity": null, "raman_active": true, "kinetic_energy": "O 95%", "motion": "bends H₅P₂O₈ groups"}, {"frequency_cm-1": 334, "symmetry": "Bu (⊥ b)", "relative_intensity": 0, "raman_active": false, "kinetic_energy": "O 98%", "motion": "bends H₅P₂O₈ groups"}, {"frequency_cm-1": 384, "symmetry": "Ag", "relative_intensity": null, "raman_active": true, "kinetic_energy": "O 90%", "motion": "bends H₅P₂O₈ groups"}, {"frequency_cm-1": 386, "symmetry": "Bg", "relative_intensity": null, "raman_active": true, "kinetic_energy": "O 92%", "motion": "bends H₅P₂O₈ groups"}, {"frequency_cm-1": 387, "symmetry": "Au (∥ b)", "relative_intensity": 2, "raman_active": false, "kinetic_energy": "O 92%", "motion": "bends H₅P₂O₈ groups"}, {"frequency_cm-1": 417, "symmetry": "Bu (⊥ b)", "relative_intensity": 5, "raman_active": false, "kinetic_energy": "O 93%", "motion": "bends H₅P₂O₈ groups"}, {"frequency_cm-1": 428, "symmetry": "Au (∥ b)", "relative_intensity": 0, "raman_active": false, "kinetic_energy": "O 71%, P 22%", "motion": "bends H₅P₂O₈ groups"}, {"frequency_cm-1": 457, "symmetry": "Ag", "relative_intensity": null, "raman_active": true, "kinetic_energy": "O 71%, P 21%", "motion": "bends H₅P₂O₈ groups"}, {"frequency_cm-1": 483, "symmetry": "Ag", "relative_intensity": null, "raman_active": true, "kinetic_energy": "O 73%, P 24%", "motion": "bends H₅P₂O₈ groups"}, {"frequency_cm-1": 488, "symmetry": "Bu (⊥ b)", "relative_intensity": 4, "raman_active": false, "kinetic_energy": "O 75%, P 22%", "motion": "bends H₅P₂O₈ groups"}, {"frequency_cm-1": 490, "symmetry": "Au (∥ b)", "relative_intensity": 1, "raman_active": false, "kinetic_energy": "O 73%, P 25%", "motion": "bends H₅P₂O₈ groups"}, {"frequency_cm-1": 496, "symmetry": "Bg", "relative_intensity": null, "raman_active": true, "kinetic_energy": "O 78%, P 20%", "motion": "bends H₅P₂O₈ groups"}, {"frequency_cm-1": 524, "symmetry": "Ag", "relative_intensity": null, "raman_active": true, "kinetic_energy": "O 82%, P 15%", "motion": "bends H₅P₂O₈ groups"}, {"frequency_cm-1": 524, "symmetry": "Bu (⊥ b)", "relative_intensity": 0, "raman_active": false, "kinetic_energy": "O 73%, P 21%", "motion": "bends H₅P₂O₈ groups"}, {"frequency_cm-1": 529, "symmetry": "Au (∥ b)", "relative_intensity": 2, "raman_active": false, "kinetic_energy": "O 79%, P 18%", "motion": "bends H₅P₂O₈ groups"}, {"frequency_cm-1": 539, "symmetry": "Bg", "relative_intensity": null, "raman_active": true, "kinetic_energy": "O 78%, P 19%", "motion": "bends H₅P₂O₈ groups"}, {"frequency_cm-1": 646, "symmetry": "Bu (⊥ b)", "relative_intensity": 14, "raman_active": false, "kinetic_energy": "O 78%, H 20%", "motion": "bends H₅P₂O₈ groups"}, {"frequency_cm-1": 647, "symmetry": "Bg", "relative_intensity": null, "raman_active": true, "kinetic_energy": "O 79%, H 20%", "motion": "bends H₅P₂O₈ groups"}, {"frequency_cm-1": 656, "symmetry": "Au (∥ b)", "relative_intensity": 0, "raman_active": false, "kinetic_energy": "O 83%"}, {"frequency_cm-1": 660, "symmetry": "Ag", "relative_intensity": null, "raman_active": true, "kinetic_energy": "O 81%"}, {"frequency_cm-1": 813, "symmetry": "Au (∥ b)", "relative_intensity": 0, "raman_active": false, "kinetic_energy": "H 94%", "motion": "bends H₅P₂O₈ groups"}, {"frequency_cm-1": 816, "symmetry": "Bu (⊥ b)", "relative_intensity": 9, "raman_active": false, "kinetic_energy": "H 93%", "motion": "bends H₅P₂O₈ groups"}, {"frequency_cm-1": 842, "symmetry": "Ag", "relative_intensity": null, "raman_active": true, "kinetic_energy": "H 92%", "motion": "bends H₅P₂O₈ groups"}, {"frequency_cm-1": 845, "symmetry": "Bg", "relative_intensity": null, "raman_active": true, "kinetic_energy": "H 83%, O 16%", "motion": "bends H₅P₂O₈ groups"}, {"frequency_cm-1": 888, "symmetry": "Bg", "relative_intensity": null, "raman_active": true, "kinetic_energy": "O 86%", "motion": "stretches P–O symmetrically"}, {"frequency_cm-1": 891, "symmetry": "Bu (⊥ b)", "relative_intensity": 0, "raman_active": false, "kinetic_energy": "O 91%", "motion": "stretches P–O symmetrically"}, {"frequency_cm-1": 905, "symmetry": "Au (∥ b)", "relative_intensity": 0, "raman_active": false, "kinetic_energy": "O 88%", "motion": "stretches P–O symmetrically"}, {"frequency_cm-1": 912, "symmetry": "Ag", "relative_intensity": null, "raman_active": true, "kinetic_energy": "O 87%", "motion": "stretches P–O"}, {"frequency_cm-1": 934, "symmetry": "Bu (⊥ b)", "relative_intensity": 1, "raman_active": false, "kinetic_energy": "H 58%, O 26%, P 16%", "motion": "bends H₅P₂O₈ groups"}, {"frequency_cm-1": 962, "symmetry": "Bg", "relative_intensity": null, "raman_active": true, "kinetic_energy": "H 72%, O 16%", "motion": "bends H₅P₂O₈ groups"}, {"frequency_cm-1": 962, "symmetry": "Au (∥ b)", "relative_intensity": 0, "raman_active": false, "kinetic_energy": "H 76%, O 16%", "motion": "bends H₅P₂O₈ groups"}, {"frequency_cm-1": 974, "symmetry": "Au (∥ b)", "relative_intensity": 6, "raman_active": false, "kinetic_energy": "O 48%, P 36%, H 15%", "motion": "stretches P–O antisymmetrically"}, {"frequency_cm-1": 975, "symmetry": "Ag", "relative_intensity": null, "raman_active": true, "kinetic_energy": "H 41%, O 38%, P 21%", "motion": "stretches P–O antisymmetrically"}, {"frequency_cm-1": 991, "symmetry": "Bu (⊥ b)", "relative_intensity": 11, "raman_active": false, "kinetic_energy": "O 38%, H 33%, P 29%", "motion": "stretches P–O antisymmetrically"}, {"frequency_cm-1": 1002, "symmetry": "Ag", "relative_intensity": null, "raman_active": true, "kinetic_energy": "H 49%, O 29%, P 22%"}, {"frequency_cm-1": 1007, "symmetry": "Bg", "relative_intensity": null, "raman_active": true, "kinetic_energy": "O 47%, P 35%, H 18%", "motion": "stretches P–O antisymmetrically"}, {"frequency_cm-1": 1046, "symmetry": "Ag", "relative_intensity": null, "raman_active": true, "kinetic_energy": "O 62%, P 31%", "motion": "stretches P–O"}, {"frequency_cm-1": 1085, "symmetry": "Bu (⊥ b)", "relative_intensity": 13, "raman_active": false, "kinetic_energy": "O 57%, P 36%", "motion": "stretches P–O"}, {"frequency_cm-1": 1085, "symmetry": "Au (∥ b)", "relative_intensity": 0, "raman_active": false, "kinetic_energy": "O 60%, P 34%", "motion": "stretches P–O"}, {"frequency_cm-1": 1117, "symmetry": "Bg", "relative_intensity": null, "raman_active": true, "kinetic_energy": "O 48%, P 29%, H 23%", "motion": "stretches P–O antisymmetrically"}, {"frequency_cm-1": 1135, "symmetry": "Au (∥ b)", "relative_intensity": 7, "raman_active": false, "kinetic_energy": "O 60%, P 33%", "motion": "stretches P–O antisymmetrically"}, {"frequency_cm-1": 1142, "symmetry": "Ag", "relative_intensity": null, "raman_active": true, "kinetic_energy": "O 59%, P 36%", "motion": "stretches P–O antisymmetrically"}, {"frequency_cm-1": 1192, "symmetry": "Bu (⊥ b)", "relative_intensity": 14, "raman_active": false, "kinetic_energy": "H 58%, O 26%, P 16%"}, {"frequency_cm-1": 1211, "symmetry": "Bg", "relative_intensity": null, "raman_active": true, "kinetic_energy": "H 78%", "motion": "bends H₅P₂O₈ groups"}, {"frequency_cm-1": 1228, "symmetry": "Bu (⊥ b)", "relative_intensity": 5, "raman_active": false, "kinetic_energy": "H 92%", "motion": "bends H₅P₂O₈ groups"}, {"frequency_cm-1": 1248, "symmetry": "Bg", "relative_intensity": null, "raman_active": true, "kinetic_energy": "H 79%", "motion": "bends H₅P₂O₈ groups"}, {"frequency_cm-1": 1265, "symmetry": "Ag", "relative_intensity": null, "raman_active": true, "kinetic_energy": "H 92%", "motion": "bends H₅P₂O₈ groups"}, {"frequency_cm-1": 1267, "symmetry": "Au (∥ b)", "relative_intensity": 2, "raman_active": false, "kinetic_energy": "H 93%", "motion": "bends H₅P₂O₈ groups"}, {"frequency_cm-1": 1275, "symmetry": "Bu (⊥ b)", "relative_intensity": 0, "raman_active": false, "kinetic_energy": "H 90%", "motion": "bends H₅P₂O₈ groups"}, {"frequency_cm-1": 1293, "symmetry": "Bg", "relative_intensity": null, "raman_active": true, "kinetic_energy": "H 92%", "motion": "bends H₅P₂O₈ groups"}, {"frequency_cm-1": 1297, "symmetry": "Ag", "relative_intensity": null, "raman_active": true, "kinetic_energy": "H 90%", "motion": "bends H₅P₂O₈ groups"}, {"frequency_cm-1": 1316, "symmetry": "Au (∥ b)", "relative_intensity": 5, "raman_active": false, "kinetic_energy": "H 86%", "motion": "bends H₅P₂O₈ groups"}, {"frequency_cm-1": 1348, "symmetry": "Bu (⊥ b)", "relative_intensity": 6, "raman_active": false, "kinetic_energy": "H 67%, P 18%", "motion": "bends H₅P₂O₈ groups"}, {"frequency_cm-1": 1360, "symmetry": "Bg", "relative_intensity": null, "raman_active": true, "kinetic_energy": "H 52%, P 26%, O 23%"}, {"frequency_cm-1": 1373, "symmetry": "Au (∥ b)", "relative_intensity": 3, "raman_active": false, "kinetic_energy": "H 95%", "motion": "bends H₅P₂O₈ groups"}, {"frequency_cm-1": 1375, "symmetry": "Ag", "relative_intensity": null, "raman_active": true, "kinetic_energy": "H 95%", "motion": "bends H₅P₂O₈ groups"}, {"frequency_cm-1": 2652, "symmetry": "Ag", "relative_intensity": null, "raman_active": true, "kinetic_energy": "H 92%", "motion": "stretches O–H"}, {"frequency_cm-1": 2664, "symmetry": "Au (∥ b)", "relative_intensity": 100, "raman_active": false, "kinetic_energy": "H 92%", "motion": "stretches O–H"}, {"frequency_cm-1": 2692, "symmetry": "Bg", "relative_intensity": null, "raman_active": true, "kinetic_energy": "H 93%", "motion": "stretches O–H"}, {"frequency_cm-1": 2751, "symmetry": "Bu (⊥ b)", "relative_intensity": 5, "raman_active": false, "kinetic_energy": "H 93%", "motion": "stretches O–H"}, {"frequency_cm-1": 2981, "symmetry": "Ag", "relative_intensity": null, "raman_active": true, "kinetic_energy": "H 94%", "motion": "stretches O–H"}, {"frequency_cm-1": 2984, "symmetry": "Bu (⊥ b)", "relative_intensity": 79, "raman_active": false, "kinetic_energy": "H 93%", "motion": "stretches O–H"}, {"frequency_cm-1": 3071, "symmetry": "Bg", "relative_intensity": null, "raman_active": true, "kinetic_energy": "H 93%", "motion": "stretches O–H"}, {"frequency_cm-1": 3101, "symmetry": "Au (∥ b)", "relative_intensity": 0, "raman_active": false, "kinetic_energy": "H 93%", "motion": "stretches O–H"}]}}, "structure": {"cell": {"a": 10.263, "b": 7.778, "c": 9.578, "beta": 102.03}, "sites": [["Rb", "4a", 0, 0, 0], ["H", "4e", 0, 0.304, 0.25], ["H", "8f", 0.1574, 0.4599, 0.4804], ["H", "8f", 0.181, 0.2619, 0.8209], ["P", "8f", 0.1822, 0.4469, 0.1981], ["O", "8f", 0.0819, 0.2994, 0.1777], ["O", "8f", 0.1497, 0.4153, 0.5766], ["O", "8f", 0.179, 0.1311, 0.8136], ["O", "8f", 0.1897, 0.4573, 0.8368]], "relaxed_in": "r²SCAN", "starting_structure": "a calculated one from the Materials Project"}, "ground_state": {"method": "r²SCAN", "program": "dft", "energy_above_hull_meV_per_atom": 0, "magnetic_order": "none"}, "notes_on_the_results": {"notes": ["The second strongest line, at 418i cm⁻¹, is 87% as strong as the strongest, so a small error could make them change places. No line or strength counts as a value, since the structure is unstable.", "The Born charges, as means over directions and each element's atoms, are 1.26 for Rb, 0.86 for H, 3.21 for P and −1.50 for O. A line's dipole needn't follow from the mean Born charges, since their principal values run from 0.25 to 2.66 for H and from −2.53 to −0.78 for O.", "An imaginary frequency means that in r²SCAN the crystal would distort along that vibration. Moving the atoms along the vibration at 418i cm⁻¹ would lower the space group to Cc.", "A proton lies in a short hydrogen bond, which harmonic vibrations describe poorly."]}, "run_times": {"this_property": ["r²SCAN DFPT Γ-point phonons, permittivity and Born charges with their ground state (32 atoms, 30 k-points, further k-points of its own for the field's response): 72 s on 16 vCPUs (Intel Xeon)."]}}